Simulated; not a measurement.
{"material": "amorphous Zn₅₆Ge₂₄In₂₀ oxide", "nominal_atomic_percent": {"Ge": 10.26, "In": 8.55, "O": 57.26, "Zn": 23.93}, "how_its_cells_were_made": "The learned potential PET-MAD-S 1.6 cooled 6 melts of about 98 atoms (starting temperature 3300 to 3700 K) at 72 to 81 K/ps, with its pressure corrected to DFT's, to 45% of their starting temperature, and then to 300 K in a few ps. VASP, in r²SCAN+rVV10 without spin, then relaxed each glass's atoms and volume at 0 K. Springs kept the hot anions from pairing. So fast a quench leaves more disorder than a real glass has, and the composition may really crystallise or unmix.", "cell": "Number 1 of 6. One cell's values scatter about the glass's.", "atoms_in_the_cell": {"Ge": 10, "In": 8, "O": 55, "Zn": 23}, "structure": {"method": "A learned potential's quench, last relaxed in r²SCAN+rVV10 by our DFT code.", "cubic_cell_side_angstrom": 10.757, "positions_angstrom": {"Ge": [[5.77, 9.34, 3.4], [10.47, 0.59, 0.65], [9.8, 10.6, 6.96], [0.55, 6.81, 3.87], [4.89, 4.75, 7.77], [5.31, 1.9, 5.88], [1.58, 9.86, 3.93], [9.46, 4.43, 8.09], [3.42, 8.61, 8.49], [8.48, 7.39, 10.73]], "In": [[8.65, 4.66, 2.81], [5.98, 6.74, 2.4], [2.91, 1.55, 1.21], [0.83, 5.87, 0.82], [2.44, 4.96, 5.61], [4.62, 0.9, 9.18], [7.47, 2.2, 8.14], [5.84, 3.86, 0.24]], "O": [[5.12, 8.69, 1.78], [8.94, 0.11, 5.43], [0.52, 10.31, 10.2], [5.51, 10.33, 4.84], [2.06, 7.65, 0.55], [1.43, 5.74, 2.85], [3.15, 4.81, 7.58], [1.84, 7.91, 8.36], [9.03, 1.28, 10.67], [7.39, 3.39, 1.58], [1.23, 6.63, 5.48], [4.75, 5.44, 1.39], [3.66, 1.39, 5.77], [7.42, 8.56, 3.31], [6.17, 10.14, 9.59], [6.16, 2.16, 9.74], [3.19, 10.36, 8.21], [2.84, 2.04, 9.49], [8.27, 4.0, 9.35], [9.62, 6.36, 3.81], [2.68, 10.3, 2.65], [6.12, 0.8, 7.01], [9.59, 5.91, 7.28], [5.5, 3.17, 7.19], [2.34, 9.24, 5.41], [10.13, 4.42, 1.25], [2.34, 2.83, 2.82], [4.7, 8.52, 7.25], [8.92, 3.12, 6.94], [3.85, 10.72, 0.26], [0.85, 0.59, 4.45], [5.18, 5.09, 9.44], [0.43, 0.83, 7.33], [2.36, 4.84, 10.69], [7.7, 6.36, 1.14], [9.98, 0.02, 2.24], [10.18, 8.91, 7.18], [5.07, 7.77, 4.1], [8.42, 9.1, 0.42], [0.28, 3.72, 8.47], [10.18, 7.04, 10.45], [7.7, 7.41, 9.15], [7.44, 8.2, 6.18], [6.54, 0.08, 2.37], [0.84, 1.88, 0.88], [5.78, 5.7, 6.6], [4.34, 7.91, 9.8], [4.04, 4.69, 4.41], [6.16, 2.62, 4.53], [0.49, 8.54, 3.48], [8.48, 0.22, 8.06], [7.09, 5.63, 3.86], [9.65, 2.95, 3.5], [4.7, 2.64, 1.57], [1.22, 3.38, 5.43]], "Zn": [[8.74, 7.55, 7.5], [1.12, 8.21, 6.58], [0.12, 2.65, 6.73], [5.89, 4.59, 4.92], [6.06, 8.31, 8.93], [9.78, 1.15, 3.99], [8.39, 9.78, 2.25], [3.9, 10.15, 6.06], [3.69, 4.23, 2.56], [3.69, 6.24, 10.62], [5.57, 7.45, 5.89], [3.17, 9.03, 1.23], [8.14, 7.26, 4.62], [5.72, 10.23, 0.69], [2.1, 3.83, 9.11], [1.58, 0.68, 8.9], [8.95, 3.21, 0.25], [2.23, 1.99, 4.58], [8.08, 10.5, 9.87], [0.78, 8.41, 10.02], [0.49, 3.21, 2.45], [7.16, 10.15, 6.01], [6.3, 2.02, 2.62]]}}, "density": {"method": "The volume that VASP's r²SCAN+rVV10 gave after the learned potential's quench.", "known_error": "It was 4% from the measured density (root mean square) in 45 oxide glasses and dense films.", "g_per_cm3": 5.37}, "thermal_conductivity": {"method": "Calculated by the harmonic theory of Allen and Feldman, in r²SCAN+rVV10 without spin, by our plane-wave PAW DFT code. That relaxed the cell's atoms again at its volume, to 0.003 eV/Å, and found its force constants by perturbation theory, at 500 eV and Γ. They were interpolated to 4×4×4 wavevectors, with the long-ranged forces of the Born charges. A mode's diffusivity sums its couplings to the others by the heat flux, and we gave that sum's delta function a Gaussian's standard deviation of 1 meV, which is four spacings of the lower half of the modes. The modes have Bose–Einstein statistics, and the structure is frozen at every temperature. Anharmonicity, the long free paths of sound waves, any electrons' heat and a film's interfaces are left out.", "known_error": "It usually reads low, and it failed its check on films. For about 55 bulk oxide glasses at room temperature, it gave a median 0.8 of the measured value, and 0.65 to 1.1 for eight in ten. About a quarter of those were measured as diffusivities, which we multiplied by our own heat capacities. For 19 oxide and nitride films the median was 0.8 too, but that range was 0.5 to 1.6, and it predicted the changes between one laboratory's films no better than assuming none. In–Zn and In–Ga–Zn oxides read 0.45 to 0.75, and no oxide of Hf or Zr could be checked. Other temperatures are nearly unchecked, and the cold values can be much lower still, as Si₃N₄'s was at 100 K.", "at_300_k_w_per_m_k": 0.651, "along_x_y_and_z_at_300_k_w_per_m_k": [0.669, 0.657, 0.626], "by_temperature_w_per_m_k": {"100 K": 0.409, "150 K": 0.511, "200 K": 0.576, "250 K": 0.62, "300 K": 0.651, "400 K": 0.688, "500 K": 0.709, "600 K": 0.721}}, "dielectric_response": {"method": "Perturbation theory in r²SCAN+rVV10 by our DFT code, on a shifted 2×2×2 mesh, with the ions' part from the harmonic modes at Γ. One soft mode can dominate that part in a cell.", "known_error": "These weren't themselves checked against measurements. In 356 oxide cells both constants were a median 2% above those of a method in VASP, whose static constant erred by about 25% against measured oxides. That one was 1.6 to 1.8 times too high for five of nine films with much La or Zr, and only 0.4 to 0.6 of the four highest measured constants, those of Nb₂O₅, SrTa₂O₆, LaLuO₃ and a bismuth borate.", "electronic_dielectric_constant": 3.76, "static_dielectric_constant": 11.7, "mean_born_charges_e": {"Ge": 3.22, "In": 3.18, "O": -1.94, "Zn": 2.12}}, "run_times": ["r²SCAN+rVV10 relaxation, perturbation theory with a field and Allen–Feldman sums in our DFT code (96 atoms): 560 s on 16 vCPUs (AMD EPYC)."]}